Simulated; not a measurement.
{"formula": "RhPtSn", "space_group": "P6_3/mmc", "property": "orbital make-up of the electronic states", "method": {"name": "r²SCAN, with Löwdin's projections of the states", "program": "our DFT code", "known_error": "In our tests on 61 crystals, our DFT code and VASP agreed within 0.05 eV on a centre and 1 point on a share nine times in ten, but another choice of orbitals often changes a share by 10 to 60% of itself, and typically moves a centre by 0.1 eV, or by 0.3 for an early metal's d and 0.7 for a metal's p."}, "notes": ["Our DFT code projects the states on free atoms' orbitals, made orthogonal by Löwdin's method, and our own script averages over energy, so counts and shares are approximate.", "A shell's centre is the mean energy of the middle 80% of its filled states, over all its element's atoms, and its marks are the means around their 10% and 90% points. Its count includes its share of the bonds, so a formally empty shell has one too.", "Energies are from the Fermi level, and states are counted down to −12 eV, or −17 for Sn 5s and Sn 5p. A shell may have gaps between its marks, so its centre is a mean and needn't be a level. Weight in a distant band can pull a mark far out, and the centre too.", "Densities of states are of both spins, and are converged to about 5%, except beside narrow peaks and in dips. Those at the Fermi level are averaged over about 0.1 eV, so beside a steep edge they take in its tail.", "The rest of the states lies in shells that aren't named, such as most elements' outer s, or in no orbital, as between the atoms. Most metals' empty p shells aren't projected on, so their neighbours' counts and shares take in part of that weight.", "These states are calculated without spin–orbit coupling, which would split Pt 5d and Sn 5p."], "values": {"filled_shells": {"Rh 4d": {"electrons_per_atom": 8.5, "centre_eV": -2.44, "lower_mark_eV": -5.0, "upper_mark_eV": -0.8}, "Pt 5d": {"electrons_per_atom": 9.1, "centre_eV": -3.2, "lower_mark_eV": -5.4, "upper_mark_eV": -1.1}, "Sn 5s": {"electrons_per_atom": 1.3, "centre_eV": -8.52, "lower_mark_eV": -10.1, "upper_mark_eV": -3.4}, "Sn 5p": {"electrons_per_atom": 2.5, "centre_eV": -4.47, "lower_mark_eV": -6.9, "upper_mark_eV": -1.4}}, "states_at_the_fermi_level_per_eV_per_atom": 0.33, "mean_states_per_eV_per_atom_in_ranges_from_the_fermi_level": {"−1.5 to 0 eV": 0.89, "−0.3 to 0 eV": 0.66, "0 to 0.3 eV": 0.3, "0 to 1.5 eV": 0.36}, "shares_at_the_fermi_level_percent": {"Rh 4d": 46, "Pt 5d": 26, "Sn 5p": 17, "Sn 5s": 2, "the rest": 9}, "states_at_the_fermi_level_per_eV_per_atom_of_its_element": {"Rh 4d": 0.46, "Pt 5d": 0.26, "Sn 5s": 0.021, "Sn 5p": 0.17}}, "structure": {"cell": {"a": 4.487, "c": 5.612}, "sites": [["Rh", "2c", "1/3", "2/3", 0.25], ["Pt", "2a", 0, 0, 0], ["Sn", "2d", "1/3", "2/3", 0.75]], "relaxed_in": "r²SCAN", "starting_structure": "a calculated one from the Alexandria database"}, "ground_state": {"method": "r²SCAN", "program": "our DFT code", "energy_above_hull_meV_per_atom": 59, "magnetic_order": "none"}, "notes_on_the_results": {"notes": ["Within 1.5 eV of the Fermi level the density of states, per eV and atom and averaged over about 0.1 eV, is highest (1.79) at the lower end of that range. Within 1.5 eV of the Fermi level it is lowest (0.29) at +0.25 eV."]}, "run_times": {"this_property": ["Our DFT code, r²SCAN single point with density of states (6 atoms, 567 k-points, 3,468-point k-mesh for the density of states): 29 s on 4 vCPUs (AMD EPYC)."]}}